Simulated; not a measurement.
{"formula": "CrRu6Ga5", "space_group": "Cmmm", "property": "magnetocrystalline anisotropy and orbital moments", "method": {"name": "r²SCAN with spin–orbit coupling, in the projected form, by second variation, summed by tetrahedra", "program": "dft", "known_error": "On 20 ferromagnetic metals in our tests, given their measured structures and orders, it had the measured easy direction for 16 and the anisotropy constant within a factor of two for 10, but another order can reverse its sign. r²SCAN has no unique form for spins that can tilt. On 60 random magnets with small cells, in the DFT code but with smearing, older PAW data and coarser k-meshes, the spin–orbit part in its multicollinear form, which we trust less, differed from the projected form's by a median of 21%, and had the other sign for 6. In the projected form, second variation came within 10% of self-consistent runs for 56 of the 58 of those that had both."}, "notes": ["The anisotropy is for 0 K, and includes the dipolar energy. We haven't tested the orbital moments against measurements.", "An element's sites are numbered as they come in the structure.", "The remaining notes are on the crystal's structure and ground state.", "r²SCAN can give a metal moments that are too large, or that the real one lacks, and can choose the wrong order."], "structure": {"cell": {"a": 4.24, "b": 12.698, "c": 6.004}, "sites": [["Cr", "2a", 0, 0, 0], ["Ru", "4l", 0, 0.5, 0.2548], ["Ru", "8n", 0, 0.1685, 0.2496], ["Ga", "2d", 0, 0, 0.5], ["Ga", "4i", 0, 0.3384, 0], ["Ga", "4j", 0, 0.3345, 0.5]], "relaxed_in": "r²SCAN", "starting_structure": "a calculated one from the Alexandria database"}, "values": {"anisotropy_constant_MJ_per_m3": 0.22, "anisotropy_energy_meV_per_magnetic_atom": 0.22, "easy_axis": "b", "hard_axis": "a", "direction_is_clear_of_the_k_point_error": true, "spin_magnetisation_T": 0.07, "orbital_moments_μB": {"spins along b": {"Cr": -0.005, "Ru1": 0.024, "Ru2": 0.032}, "spins along c": {"Cr": -0.001, "Ru1": 0.021, "Ru2": 0.03}}}, "ground_state": {"method": "r²SCAN", "program": "dft", "energy_above_hull_meV_per_atom": 0, "magnetic_order": "ferromagnetic"}, "notes_on_the_results": {"notes": ["Spin–orbit coupling is added to the collinear state by second variation. In r²SCAN the spin moments within atomic spheres are Cr 2.51, Ru1 −0.26, Ru2 −0.27 μB.", "The easiest direction is b. Spins along c cost 0.220 meV per magnetic atom more, and along a, the hardest, 0.315. The barrier between the first two is K = 0.218 MJ/m³, to within about 0.045 from the k-points and how they are summed.", "In meV per magnetic atom, the energy along c less that along b is made of +0.158 from spin–orbit coupling in second variation with smearing, +0.063 from removing the smearing and −0.002 from the dipolar fields between the atoms (without a sample's shape). Half the change in each element's spin–orbit energy is Cr −0.013, Ru +0.133, Ga −0.004. That splits what two elements cause together equally between them, and would add up to the first part if second order were exact.", "Orbital moments are means over a site's atoms, projected on orthogonalised (Löwdin) atomic orbitals, in second variation, and positive where parallel to the atom's spin.", "The anisotropy field 2|K|/M would be 7.3 T and the hardness 7.00, but no field, magnetic hardness or energy product is given as a value where μ₀M is under 0.2 T.", "The dipolar part is summed over the spin density of the run without spin–orbit coupling. It leaves out each atom's field on itself, taking an atom to be all the points that lie nearest to it.", "In its projected form, r²SCAN sees the spin density only along the direction that is being tested, so a tilt of the spins away from that direction has no exchange field.", "The finest k-mesh has 8,100 points. The directions' energies are summed on it by tetrahedra, which have no smearing but converge more slowly with the k-mesh. The density, the spin and orbital moments and the elements' shares have a Gaussian smearing of 0.1 eV. The PAW data and the cutoff, of 528 eV, are the defaults of the DFT code."]}, "run_times": {"this_property": ["r²SCAN single point (12 atoms, 300 k-points, spin-polarised): 31 s on 8 vCPUs (Intel Xeon).", "NumPy and SciPy, dipolar sum over the spin density: 6 s on 8 vCPUs (Intel Xeon).", "r²SCAN single point with force-theorem magnetic anisotropy, continued from the converged state, 2 runs (12 atoms, 300 k-points, spin-polarised): 4.4 min (2,400-point k-mesh for the non-self-consistent bands) and 9.5 min (8,100-point k-mesh for the non-self-consistent bands) on 8 vCPUs (Intel Xeon).", "Together these used 1.9 vCPU-hours."]}}